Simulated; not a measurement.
{"formula": "SrNiF4", "space_group": "Cmc2_1", "property": "band gap and magnetic moments under pressure", "method": {"name": "r²SCAN+U (U = 2.4 eV on Ni), from cells of slightly less and more volume with the shape and atoms relaxed, at 0 K", "program": "dft", "known_error": "In our tests of r²SCAN on nine mostly stiff crystals without moments, the gap's dE/d ln V was on average 1.0 eV from the measured one and its dE/dP 7 meV per GPa, though a soft crystal's error per GPa can be many times that, and those tests say nothing of a magnet's slopes."}, "notes": ["The remaining notes are on the crystal's structure and ground state.", "In our tests on five chlorides and bromides, the gap in r²SCAN with a U was up to 1.5 eV too narrow. We have tested no fluoride, whose gap may be several eV too narrow.", "r²SCAN+U can choose the wrong magnetic order, or give one to a crystal that really has none."], "caution": "Some of these results are doubtful; see the notes after them.", "values": {"gap_slope_with_pressure_meV_per_GPa": -7.4, "gap_slope_with_log_volume_eV": 0.54, "least_direct_gap_slope_with_log_volume_eV": 0.54, "log_moment_slope_with_log_volume": 0.02, "hydrostatic_bulk_modulus_GPa": 72.7}, "structure": {"cell": {"a": 4, "b": 14.393, "c": 5.588}, "sites": [["Sr", "4a", 0, 0.1558, 0], ["Ni", "4a", 0, 0.4129, 0.0545], ["F", "4a", 0, 0.0863, 0.5695], ["F", "4a", 0, 0.2962, 0.2499], ["F", "4a", 0, 0.3364, 0.7624], ["F", "4a", 0, 0.4656, 0.3906]], "relaxed_in": "r²SCAN+U (U = 2.4 eV on Ni)", "starting_structure": "a calculated one from the Materials Project"}, "ground_state": {"method": "r²SCAN+U", "program": "dft", "energy_above_hull_meV_per_atom": 14, "band_gap_eV": 5.24, "magnetic_order": "antiferromagnetic"}, "notes_on_the_results": {"notes": ["With 2% less and more volume (steps of 0.02 in ln V), and the shape and atoms relaxed, in the same magnetic order, the pressure changes by +1.50 and −1.41 GPa, which is a bulk modulus of 72.7 GPa. Each 1% of volume changes a by 0.13%, b by 0.53% and c by 0.35%.", "The r²SCAN+U gap changes by −12 meV when squeezed and by +9 meV when stretched, so dE/d ln V is 0.54 eV and dE/dP is −7.4 meV per GPa.", "The gap stays direct, so the least direct gap has nearly the same slope.", "The integral of the spin density's size, which is 0.33 μB per atom, changes by −0.03% when squeezed and by +0.03% when stretched, so d ln m/d ln V is 0.02.", "A slope of under 1 eV in the volume is within the method's error, so even its sign is unsure."]}, "run_times": {"this_property": ["r²SCAN+U relaxation in a fixed cell, 9 runs (24 atoms, 120 k-points, spin-polarised): from 38 s (1 step) to 95 s (5 steps) on 16 vCPUs (AMD EPYC), summing to 10 min.", "r²SCAN+U single point with band energies, 3 runs (24 atoms, 120 k-points, spin-polarised): from 46 s to 58 s (both of those: bands at 49 k-points) on 16 vCPUs (AMD EPYC), summing to 2.6 min.", "Together these used 3.3 vCPU-hours."]}}